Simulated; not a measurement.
{"formula": "Li2In(HPO4)(PO4)", "space_group": "P2_1", "property": "Bader charges", "method": {"name": "r²SCAN, with Bader's analysis of the density", "program": "our DFT code", "known_error": "In our tests on over 100 crystals, our DFT code's and VASP's mean charges of an element differed by 0.01 e in the median, and by about 0.3 e at most, in perchlorates, where our DFT code's match a calculation with all the electrons."}, "notes": ["Sites are numbered by element in the order of the structure's list, and are given only where an element's atoms differ by 0.05 e or more.", "A Bader charge is not an oxidation state: in a salt it's usually smaller, and in an alloy it also counts how the atoms share the space.", "Our own script averages the atoms' charges, and gives any maximum of the density on a bond between two like atoms of a non-metal or metalloid to those atoms.", "The remaining notes are on the crystal's structure and ground state.", "The gap in r²SCAN is typically 20 to 30% too narrow, by our tests."], "structure": {"cell": {"a": 4.824, "b": 8.247, "c": 7.757, "beta": 103.22}, "sites": [["Li", "2a", 0.1265, 0, 0.0936], ["Li", "2a", 0.3574, 0.7315, 0.4129], ["In", "2a", 0.2456, 0.3661, 0.2537], ["H", "2a", 0.2822, 0.348, 0.7624], ["P", "2a", 0.1133, 0.0165, 0.4759], ["P", "2a", 0.3906, 0.7111, 0.0189], ["O", "2a", 0.0102, 0.4339, 0.702], ["O", "2a", 0.113, 0.5469, 0.4152], ["O", "2a", 0.1645, 0.8307, 0.9239], ["O", "2a", 0.2504, 0.1787, 0.4438], ["O", "2a", 0.2562, 0.5518, 0.0574], ["O", "2a", 0.3401, 0.9014, 0.5833], ["O", "2a", 0.3799, 0.1852, 0.0856], ["O", "2a", 0.4789, 0.2899, 0.7951]], "relaxed_in": "r²SCAN", "starting_structure": "a calculated one from the Materials Project"}, "values": {"mean_charges_e": {"Li": 0.91, "In": 2.13, "H": 0.69, "P": 3.89, "O": -1.55}, "charges_of_unlike_sites_e": {"O1": -1.58, "O2": -1.54, "O3": -1.56, "O4": -1.55, "O5": -1.56, "O6": -1.56, "O7": -1.55, "O8": -1.53}, "mean_basin_volumes_Å3": {"Li": 3.0, "In": 11.3, "H": 1.2, "P": 2.8, "O": 15.8}}, "ground_state": {"method": "r²SCAN", "program": "our DFT code", "energy_above_hull_meV_per_atom": 0, "magnetic_order": "none"}, "run_times": {"this_property": ["Our DFT code, r²SCAN single point with Bader charges (28 atoms, 144 k-points): 13 s on 16 vCPUs (AMD EPYC)."]}}